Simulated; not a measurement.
{"material": "amorphous Si₆₀Al₄₀ oxynitride with 32% N", "nominal_atomic_percent": {"Al": 15.68, "N": 19.46, "O": 41.35, "Si": 23.51}, "how_its_cells_were_made": "The learned potential PET-MAD-S 1.6 cooled 6 melts of about 102 atoms (starting temperature 4100 to 4300 K) at 89 to 95 K/ps, with its pressure corrected to DFT's, to 45% of their starting temperature, and then to 300 K in a few ps. VASP, in r²SCAN+rVV10 without spin, then relaxed each glass's atoms and volume at 0 K. Springs kept the hot anions from pairing. So fast a quench leaves more disorder than a real glass has, and the composition may really crystallise or unmix.", "cells": 6, "density": {"method": "The volume that VASP's r²SCAN+rVV10 gave after the learned potential's quench.", "known_error": "It was 4% from the measured density (root mean square) in 45 oxide glasses and dense films.", "g_per_cm3": 2.83}, "thermal_conductivity": {"method": "Calculated by the harmonic theory of Allen and Feldman, in r²SCAN+rVV10 without spin, by our plane-wave PAW DFT code. That relaxed each cell's atoms again at its volume, to 0.003 eV/Å, and found its force constants by perturbation theory, at 500 eV and Γ. They were interpolated to 4×4×4 wavevectors, with the long-ranged forces of the Born charges. A mode's diffusivity sums its couplings to the others by the heat flux, and we gave that sum's delta function a Gaussian's standard deviation of 1.6 meV, which is four spacings of the lower half of the modes. The modes have Bose–Einstein statistics, and the structure is frozen at every temperature. Anharmonicity, the long free paths of sound waves, any electrons' heat and a film's interfaces are left out.", "known_error": "It usually reads low, and it failed its check on films. For about 55 bulk oxide glasses at room temperature, it gave a median 0.8 of the measured value, and 0.65 to 1.1 for eight in ten. About a quarter of those were measured as diffusivities, which we multiplied by our own heat capacities. For 19 oxide and nitride films the median was 0.8 too, but that range was 0.5 to 1.6, and it predicted the changes between one laboratory's films no better than assuming none. In–Zn and In–Ga–Zn oxides read 0.45 to 0.75, and no oxide of Hf or Zr could be checked. Other temperatures are nearly unchecked, and the cold values can be much lower still, as Si₃N₄'s was at 100 K.", "numerical_tests": "In tests on three to fourteen oxide cells each, other k-points, a higher cutoff or HSE06 moved the value at 300 K by under 2%. Twice the atoms moved Al₂O₃'s by 2%, and SiO₂'s by −1 ± 8%. VASP's force constants, with our own sum, agreed within 3% in two cells.", "cautions": ["Some of these results are doubtful; see the notes after them."], "at_300_k_w_per_m_k": 1.18, "its_standard_error_over_the_cells": 0.02, "by_cell_at_300_k_w_per_m_k": {"1": 1.13, "2": 1.23, "3": 1.22, "4": 1.16, "5": 1.18, "6": 1.15}, "thermal_diffusivity_at_300_k_mm2_per_s": 0.563, "by_temperature_w_per_m_k": {"100 K": 0.482, "150 K": 0.739, "200 K": 0.93, "250 K": 1.07, "300 K": 1.18, "400 K": 1.32, "500 K": 1.41, "600 K": 1.46}, "notes_on_the_results": {"cautions": ["In cells 3 and 5, halving or doubling the Gaussian changes the value at 100 K by 10 to 11%."]}}, "minimum_thermal_conductivity": {"method": "Cahill and Pohl's formula, for comparison, with the speeds of sound from Voigt's averages of VASP's r²SCAN+rVV10 elastic constants. For those a learned potential proposed how the ions follow a strain.", "known_error": "For about 75 oxides and nitrides, the value at 300 K was a median 1.0 times the measured one, and 0.7 to 1.6 for eight in ten. Such cells' Young's moduli average about a fifth under the measured ones, so the speeds are probably a tenth low.", "longitudinal_and_transverse_speeds_km_per_s": [7.91, 4.45], "at_300_k_w_per_m_k": 1.4, "at_high_temperature_w_per_m_k": 1.8}, "thermodynamics": {"method": "Our harmonic sums over the same r²SCAN+rVV10 modes of our DFT code, at constant volume.", "known_error": "They weren't checked against measurements. They leave out anharmonicity, expansion, the glass transition and the configurational entropy.", "heat_capacity_j_per_g_k": {"100 K": 0.219, "150 K": 0.379, "200 K": 0.52, "250 K": 0.64, "300 K": 0.739, "400 K": 0.886, "500 K": 0.982, "600 K": 1.05}, "vibrational_entropy_at_300_k_j_per_k_and_mole_of_atoms": 12.5, "zero_point_energy_mev_per_atom": 102.0}, "vibrations": {"method": "Our sums over the same harmonic r²SCAN+rVV10 modes and Allen–Feldman diffusivities of our DFT code, with the cells pooled. A participation ratio is 1 where all atoms share a mode's energy equally.", "known_error": "They weren't checked against measurements. In four cells of various glasses, VASP's wavenumbers agreed within about 5 cm⁻¹ (root mean square). So small a cell describes the lowest band poorly, and overstates a localised mode's participation ratio.", "columns": ["per cent of the modes", "their mean diffusivity in mm²/s", "per cent of the conductivity at 300 K", "their mean participation ratio at Γ", "per cent of the infrared intensity at Γ, by the Born charges of every cell"], "by_wavenumber_per_cm": {"0 to 100": [2.4, 1.373, 9.8, 0.35, 0.1], "100 to 200": [10.5, 0.779, 23.2, 0.46, 0.9], "200 to 300": [13.3, 0.662, 23.3, 0.46, 2.6], "300 to 400": [13.7, 0.563, 18.3, 0.48, 5.3], "400 to 500": [11.3, 0.454, 10.5, 0.46, 7.9], "500 to 600": [8.7, 0.399, 6.0, 0.41, 7.9], "600 to 700": [8.3, 0.322, 3.8, 0.34, 8.7], "700 to 800": [8.2, 0.245, 2.3, 0.29, 12.9], "800 to 900": [6.5, 0.204, 1.1, 0.18, 16.0], "900 to 1000": [5.9, 0.189, 0.7, 0.15, 14.4], "1000 to 1100": [6.4, 0.219, 0.7, 0.16, 14.5], "1100 to 1200": [4.0, 0.22, 0.3, 0.1, 7.1], "1200 to 1300": [0.8, 0.128, 0.0, 0.03, 1.3], "1300 to 1400": [0.1, 0.08, 0.0, 0.02, 0.3]}}, "dielectric_response": {"method": "Perturbation theory in r²SCAN+rVV10 by our DFT code, on a shifted 2×2×2 mesh, with the ions' part from the harmonic modes at Γ. One soft mode can dominate that part in a cell, so these are medians over every cell.", "known_error": "These weren't themselves checked against measurements. In 356 oxide cells both constants were a median 2% above those of a method in VASP, whose static constant erred by about 25% against measured oxides. That one was 1.6 to 1.8 times too high for five of nine films with much La or Zr, and only 0.4 to 0.6 of the four highest measured constants, those of Nb₂O₅, SrTa₂O₆, LaLuO₃ and a bismuth borate.", "electronic_dielectric_constant": 2.96, "static_dielectric_constant": 6.81, "mean_born_charges_e": {"Al": 2.79, "N": -2.15, "O": -1.84, "Si": 3.16}}, "run_times": ["r²SCAN+rVV10 relaxation, perturbation theory with a field and Allen–Feldman sums in our DFT code, 6 runs (100 to 102 atoms): 327 to 430 s each on 16 vCPUs (AMD EPYC)."]}